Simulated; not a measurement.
{"formula": "Hf6Al6N", "space_group": "Fd-3m", "property": "electric field gradients and quadrupole couplings", "method": {"name": "r²SCAN", "program": "dft", "known_error": "In our tests on 74 crystals, 83 quadrupole couplings of various elements lay typically 10% from the measured ones, and within 25% four times in five, though small ones can be far off."}, "notes": ["The gradients are for atoms at rest. Vzz is the tensor's principal value of largest size. A coupling is the size of eQVzz/h, for the isotope's tabulated quadrupole moment Q (Stone, IAEA, INDC(NDS)-0833, 2021). A site's number counts its element's sites in the structure's order.", "Spin–orbit coupling is left out, which can move the gradients at and beside Hf. In our tests it moved some heavy elements' by next to nothing, and Bi's in Bi₂Se₃ by over half."], "caution": "Some of these results are doubtful; see the notes after them.", "values": {"sites": {"Hf": {"Vzz_1e21_V_per_m2": -8.17, "asymmetry": 0.2, "isotope": "177Hf", "quadrupole_coupling_size_MHz": 666, "highest_NQR_line_MHz": 142}, "Al1": {"Vzz_1e21_V_per_m2": 1.64, "asymmetry": 0.0, "Vzz_axis": "along ⟨111⟩", "isotope": "27Al", "quadrupole_coupling_size_MHz": 5.8, "highest_NQR_line_MHz": 1.74}, "Al2": {"Vzz_1e21_V_per_m2": 0.89, "asymmetry": 0.0, "Vzz_axis": "along ⟨111⟩", "isotope": "27Al", "quadrupole_coupling_size_MHz": 3.16, "highest_NQR_line_MHz": 0.947}, "N": {"Vzz_1e21_V_per_m2": 0.0}}}, "structure": {"origin_choice": 2, "cell": {"a": 12.122}, "sites": [["Hf", "48f", 0.4357, 0.125, 0.125], ["Al", "16c", 0, 0, 0], ["Al", "32e", 0.2116, 0.2116, 0.2116], ["N", "8b", 0.375, 0.375, 0.375]], "relaxed_in": "r²SCAN", "starting_structure": "a guess, made by putting other elements into another crystal's structure, and relaxing or resizing it with learned potentials"}, "ground_state": {"method": "r²SCAN", "program": "dft", "energy_above_hull_meV_per_atom": 10, "magnetic_order": "none"}, "notes_on_the_results": {"notes": ["By Löwdin's projections, Al1's p orbital along the axis of Vzz holds 0.68 electrons, and the two across it 0.83 each on average; Al2's p orbital along the axis of Vzz holds 0.76 electrons, and the two across it 0.82 each on average. These counts move charge from anions to cations, so they compare only between sites with like neighbours, and to about 0.03 electron. In our tests an imbalance of under 0.2 electron followed the gradient poorly.", "At Hf, a coarser mesh of k-points may change the gradient by up to a quarter, or by 0.04 × 10²¹ V/m² where it is small."]}, "run_times": {"this_property": ["r²SCAN single point with electric field gradients (26 atoms, 6×6×6 k-mesh): 12 s on 16 vCPUs (AMD EPYC).", "r²SCAN single point with electric field gradients (26 atoms, 5×5×5 k-mesh): 26 s on 4 vCPUs (AMD EPYC).", "r²SCAN single point (26 atoms, 6×6×6 k-mesh): 16 s on 16 vCPUs (AMD EPYC).", "Together these used 9.2 vCPU-minutes."]}}